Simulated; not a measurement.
{"formula": "Rb2KNaCl4", "space_group": "Imma", "property": "orbital make-up of the electronic states", "method": {"name": "r²SCAN+rVV10, with Löwdin's projections of the states", "program": "our DFT code", "known_error": "In our tests on 61 crystals, our DFT code and VASP agreed within 0.05 eV on a centre and 1 point on a share nine times in ten, but another choice of orbitals often changes a share by 10 to 60% of itself, and typically moves a centre by 0.1 eV, or by 0.3 for an early metal's d and 0.7 for a metal's p."}, "notes": ["Our DFT code projects the states on free atoms' orbitals, made orthogonal by Löwdin's method, and our own script averages over energy, so counts and shares are approximate.", "A shell's centre is the mean energy of the middle 80% of its filled states, over all its element's atoms, and its marks are the means around their 10% and 90% points. Its count includes its share of the bonds, so a formally empty shell has one too.", "Energies are from the valence-band top, and states are counted down to −17 eV. A shell may have gaps between its marks, so its centre is a mean and needn't be a level. Weight in a distant band can pull a mark far out, and the centre too.", "The shares of the highest filled and the lowest empty state are means over any states that are degenerate with them. Those within 0.3 eV can differ, since a flatter band nearby can outweigh that state.", "These states are calculated without spin–orbit coupling, which would split Rb 4p.", "The remaining notes are on the crystal's structure and ground state.", "The gap of a halide in r²SCAN+rVV10 is typically 25 to 35% too narrow, by our tests."], "caution": "Some of these results are doubtful; see the notes after them.", "structure": {"cell": {"a": 8.783, "b": 8.863, "c": 12.458}, "sites": [["Rb", "4a", 0, 0, 0], ["Rb", "4c", 0.25, 0.25, 0.25], ["K", "4b", 0, 0, 0.5], ["Na", "4d", 0.25, 0.25, 0.75], ["Cl", "8h", 0, 0.026, 0.7457], ["Cl", "8i", 0.2408, 0.25, 0.5154]], "relaxed_in": "r²SCAN+rVV10", "starting_structure": "a calculated one from the Alexandria database"}, "values": {"filled_shells": {"Rb 4p": {"electrons_per_atom": 6.0, "centre_eV": -8.28, "lower_mark_eV": -8.6, "upper_mark_eV": -8.0}, "K 3p": {"electrons_per_atom": 6.0, "centre_eV": -10.67, "lower_mark_eV": -10.8, "upper_mark_eV": -10.6}, "Cl 3p": {"electrons_per_atom": 5.8, "centre_eV": -0.47, "lower_mark_eV": -1.0, "upper_mark_eV": -0.2}}, "shares_within_0.3_eV_of_the_valence_band_top_percent": {"Cl 3p": 98, "the rest": 2}, "shares_within_0.3_eV_of_the_conduction_band_bottom_percent": {"Cl 3p": 2, "the rest": 98}, "shares_of_the_highest_filled_state_percent": {"Cl 3p": 99, "the rest": 1}, "shares_of_the_lowest_empty_state_percent": {"the rest": 100}}, "ground_state": {"method": "r²SCAN+rVV10", "program": "our DFT code", "energy_above_hull_meV_per_atom": 33, "magnetic_order": "none"}, "notes_on_the_results": {"notes": ["The highest energy at which Rb 4p holds most of the states is −7.98 eV, and the next band begins 6.65 eV above that. The highest energy at which K 3p holds most of the states is −10.58 eV, and the next band begins 1.95 eV above that.", "The rest of the states lies in shells that aren't named, such as most elements' outer s, or in no orbital, as between the atoms. At the conduction-band bottom it is so large that the named shells are a poor description. Most metals' empty p shells aren't projected on, so their neighbours' counts and shares take in part of that weight."]}, "run_times": {"this_property": ["Our DFT code, r²SCAN+rVV10 single point with density of states (16 atoms, 4×4×4 k-mesh, 8×8×8 k-mesh for the density of states): 49 s on 16 vCPUs (Intel Xeon)."]}}